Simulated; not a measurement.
{"formula": "FeMoF5", "space_group": "C2/c", "property": "dielectric response", "method": {"name": "r²SCAN+U (U = 2.5 eV on Fe and 2.7 eV on Mo) finite displacements for the vibrations and the Born charges, by forces and Berry phases, and HSE06 perturbation theory for the electronic permittivity, at 0 K, in its magnetic order", "program": "dft", "known_error": "In our tests of this method on magnetic insulators in which HSE06 gave a value, most of them with a U, the electronic permittivity was typically 5% from the measured one (12 crystals, whose mean errors reached 10%), and the static one typically 7% (15, many measured at room temperature, whose mean errors reached 21%), but no tested crystal had a moment on a 4d or 5d metal."}, "notes": ["Perturbation theory here doesn't take r²SCAN with spin, so the electronic permittivity is HSE06's, on the same structure.", "The indices and the reflectance, at normal incidence, hold well below the gap and above the vibrations, and the polarisability is by Clausius and Mossotti's relation. A single permittivity is a mean over directions, and the single index and the reflectance follow from the mean electronic permittivity. The principal indices are listed lowest first, and the birefringence is their spread.", "Tensors have x along a and y in the plane of a and b, and a Born tensor is that of the atom at its site's listed position, with a row for each direction of the field. An element's sites are numbered in the structure's order.", "The listed frequencies are harmonic, at Γ and transverse, with each degenerate set given once, and a negative one is imaginary. Stability away from Γ wasn't calculated.", "The remaining notes are on the crystal's structure and ground state.", "The gap in r²SCAN+U may be too narrow, but a U on Mo or W can also open a gap in a crystal that is really a metal.", "r²SCAN+U can choose the wrong magnetic order, or give one to a crystal that really has none."], "caution": "Some of these results are doubtful; see the notes after them.", "values": {"static_permittivity": null, "electronic_permittivity": 2.45, "ionic_permittivity": null, "refractive_index": 1.57, "principal_refractive_indices": [1.55, 1.568, 1.578], "birefringence": 0.028, "reflectance_below_the_gap": 0.049, "electronic_polarisability_Å3_per_formula_unit": 7.87, "static_permittivity_tensor": null, "electronic_permittivity_tensor": [[2.46, 0, 0.04], [0, 2.46, 0], [0.04, 0, 2.43]], "born_charges_e": [{"site": "Fe", "mean": 2.5, "tensor": [[2.82, 0, 0.2], [0, 2.26, 0], [0.26, 0, 2.42]]}, {"site": "Mo", "mean": 3.38, "tensor": [[3.32, -0.3, 0.11], [-0.08, 3.46, 0.22], [0.07, 0.22, 3.37]]}, {"site": "F1", "mean": -1.21, "tensor": [[-0.78, 0, 0.76], [0, -0.85, 0], [0.75, 0, -2.01]]}, {"site": "F2", "mean": -1.17, "tensor": [[-0.67, -0.22, 0.19], [-0.17, -1.86, 0.27], [0.19, 0.29, -0.97]]}, {"site": "F3", "mean": -1.17, "tensor": [[-2.01, -0.06, -0.73], [0.01, -0.58, 0.01], [-0.73, -0.03, -0.92]]}], "infrared_active_frequencies_cm-1": [-39, 115, 127, 144, 148, 165, 168, 171, 195, 212, 213, 259, 266, 272, 330, 394, 458, 460, 518, 536, 563], "permittivity_that_each_adds": null, "other_optical_frequencies_cm-1": [28, 43, 64, 88, 115, 132, 169, 180, 193, 201, 257, 279, 281, 484, 494, 553, 597, 630], "highest_polar_longitudinal_frequency_cm-1": 675}, "structure": {"cell": {"a": 8.738, "b": 6.626, "c": 7.745, "beta": 115.49}, "sites": [["Fe", "4e", 0, 0.4954, 0.25], ["Mo", "4a", 0, 0, 0], ["F", "4e", 0, 0.1063, 0.25], ["F", "8f", 0.0197, 0.3049, 0.9648], ["F", "8f", 0.2427, 0.4574, 0.36]], "relaxed_in": "r²SCAN+U (U = 2.5 eV on Fe and 2.7 eV on Mo)", "starting_structure": "a calculated one from the Alexandria database"}, "ground_state": {"method": "r²SCAN+U", "program": "dft", "energy_above_hull_meV_per_atom": 61, "magnetic_order": "ferrimagnetic"}, "notes_on_the_results": {"notes": ["The static permittivity is too unsure to count as a result. A vibration at Γ is imaginary, at 39i cm⁻¹, so in r²SCAN+U the crystal would distort, unless zero-point motion or heat holds it. The ions' response holds only at a minimum. Moving the atoms along the vibration at 39i cm⁻¹ would lower the space group to Cc. From the electrons and the real vibrations alone, the static permittivity would be 6.69 along b, and from 4.80 to 5.26 in the plane of a and c, with a mean of 5.58. That leaves out a polar vibration that came out imaginary or at zero, so a real crystal's value may be far higher for a field along that vibration's dipole.", "The lowest optical vibration's kinetic energy is 42% F, 31% Mo and 27% Fe, and the highest one's 93% F.", "By site, the lowest vibration's kinetic energy is 34% F2, 31% Mo and 27% Fe.", "The structure's symmetry forbids piezoelectricity.", "For comparison, the crystal was relaxed again and calculated wholly in PBEsol, with a U of 3.5 eV on Fe and 4.38 eV on Mo. Its volume there is 0.1% larger. Its gap on the k-mesh is then 2.95 eV. That gives a mean electronic permittivity of 2.62 and no firm static one, with the lowest vibration at 12 cm⁻¹. That relaxation, and any run in PBEsol with phonons or Berry phases, count in this record's times, but not in its values."]}, "run_times": {"this_property": ["r²SCAN+U finite-difference Γ-point phonons with their ground state (14 atoms, 48 k-points, spin-polarised): 2.6 min on 16 vCPUs (AMD EPYC).", "r²SCAN+U single point with Berry-phase polarisation (14 atoms, 75 k-points, spin-polarised): 11 s on 4 vCPUs (AMD EPYC).", "r²SCAN+U single point with Berry-phase polarisation, 21 runs (14 atoms, 75 k-points, spin-polarised): 8 to 66 s each on 16 vCPUs, summing to 7.3 min.", "HSE06 single point (14 atoms, 16 k-points, spin-polarised): 72 s on 16 vCPUs (AMD EPYC).", "HSE06 DFPT permittivity and Born charges with their ground state (14 atoms, 16 k-points, further k-points of its own for the field's response, spin-polarised): 3.9 min on 16 vCPUs (Intel Xeon).", "PBEsol+U single point, 4 runs (14 atoms, spin-polarised): from 4 s (32 k-points, light settings) to 8 s (48 k-points) on 4 vCPUs (AMD EPYC), summing to 21 s.", "PBEsol+U single point (14 atoms, 243 k-points, spin-polarised): 8 s on 16 vCPUs (AMD EPYC).", "PBEsol+U search for the lowest filling of the orbitals, 2 runs (14 atoms, 16 k-points, spin-polarised, light settings): 5 to 12 s each on 4 vCPUs (AMD EPYC).", "PBEsol+U relaxation (14 atoms, 48 k-points, spin-polarised, 6 steps): 7 s on 16 vCPUs (AMD EPYC).", "PBEsol+U single point with band energies, 2 runs (14 atoms, 243 k-points, spin-polarised): 7 s (bands at 15 k-points) and 10 s (bands at 121 k-points) on 16 vCPUs (AMD EPYC).", "PBEsol+U DFPT Γ-point phonons, permittivity and Born charges with their ground state (14 atoms, 48 k-points, further k-points of its own for the field's response, spin-polarised): 68 s on 16 vCPUs (AMD EPYC).", "Together these used 4.5 vCPU-hours."]}}